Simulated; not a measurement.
{"material": "amorphous Ge₂Nb₂O₉ on monolayer WSe₂", "family": "amorphous insulators on monolayer channels", "design": {"channel": "WSe2", "host": "Ge", "guest": "Nb", "share": 0.5, "nitrogen": 0}, "what": "band alignment of amorphous Ge₂Nb₂O₉ and monolayer WSe₂, as the mean of 16 stacks", "method": "A stack is periodic, with one perfect trigonal prismatic sheet of 12 formula units between the two faces of a film of the insulator. The film was melted and quenched alone by the learned potential PET-MAD, with every mass set to 25 u, and four hydrogens on each face, which extra anions balance (two H₂O in an oxide). Restraints kept it within 21 Å, the anions apart, and each hydrogen on an anion near its face. That potential, with D3's dispersion, laid the sheet on the film and set the stack's height. Then r²SCAN+rVV10 relaxed its atoms for up to about eight steps at Γ, and r²SCAN at one other k-point lined up the sheet and the film's middle by the potentials at their atoms. The insulator's edges are medians over 6 cells of the glass alone, which PET-MAD quenched and r²SCAN relaxed. They are from PBE0 with 1/ε∞ of exact exchange, in one snapshot of PET-MAD's zero-point and 300 K vibrations. The sheet is cut from the 2H crystal, as r²SCAN+rVV10 relaxes that. Its edges are the free sheet's in HSE06, each moved as spin–orbit coupling moves r²SCAN's. The code is our DFT code, but for the crystal, the spin–orbit shifts and the glass's ε∞, which are VASP's. VASP is version 6.6.1, in our patched build r9 for the channel, and our patched build r10 for the permittivity. Stacks and cells of the glass are tested by their structures, with limits of our own, and those that fail are left out of the means. A stack fails if its film flew apart in the melt, if its film is polarised, if it holds a molecule of N₂, or if it partly crystallised. A cell of the glass fails for either of the last two reasons, and also counts as partly crystallised if neighbouring cations' bond-order vectors q₆ overlap by over 0.5 on average. One with a bond between two anions is also run in r²SCAN on 2×2×2 k-points, and fails unless it has a gap of at least 0.5 eV there. Any that fail several tests are counted under only one. The method's own check against measurements was made without these tests. A film counts as polarised if its ions' formal charges, such as −2 for O, add up to a dipole of over 15 e Å, or if its potential varies by over 1 eV with depth. That potential is r²SCAN's at the atoms, less the bulk glass's, averaged over each of six layers 3 Å deep, and without the part that the two surfaces share in the median of this design's films. In 1 of the 6 cells of the glass that count, the relaxation stopped with a force of over 0.1 eV/Å left. The largest is 0.20 eV/Å. In 5 of the 6 cells of the glass that count, the conduction edge passes over a different number of empty levels in the snapshot than at rest, so its shift with the vibrations is partly a change of level. PET-MAD gives forces in two ways, as the gradient of its energy and by a quicker direct prediction, which needn't agree with it. The glass alone was quenched with the gradient. The stacks, and the glasses in the method's own check against measurements, were quenched with the direct forces. The optical permittivity is from r²SCAN in VASP.", "check_against_measurements": {"summary": "This method failed its check, against 20 barriers for holes by photoemission on MoS₂ and WS₂ of one or more layers. A change of insulator was 1.31 eV off (root mean square), where 0.5 was allowed and predicting no change gives 1.28. The values were 1.0 eV off, and the worst, one each of TiO₂ and ZnO, 2.5 eV. Three changes of channel on silica were 0.95 eV off, against 0.57. Six conduction edges by internal photoemission were from 0.4 eV too low to 1.4 eV too high. These figures are from before hydrogen was tethered to the anions in the melt. The channel's gap, which the barrier for electrons subtracts, is unchecked, as are the density, the permittivity and the bonds.", "properties": {}}, "caveats": ["A stack has a gap if r²SCAN gives it over 0.3 eV at its one k-point. The others are averaged in, and the mean is unsound if they are the majority.", "By our own rule, a cell is partly crystallised if its cations' strongest Bragg peak is over half a perfect crystal's. Glassy ones have 0.15 to 0.4 of it, and some lie between.", "The hybrid's gaps of these glasses can miss those of real films by about 2 eV either way. Silica's is 9.9 eV against a measured 8.9 (Afanas'ev and Stesmans, 2000).", "The quick quench leaves defects in some films, such as molecules of water, or silicon with under four anions."], "caution": "Some of these results are doubtful; see the notes after them.", "percent_of_stacks_with_a_gap": 100.0, "channel_gap_ev": 1.763, "values": {"electron_barrier_ev": -0.094, "hole_barrier_ev": 4.241, "insulator_gap_ev": 5.909, "density_g_cm3": 3.69, "optical_permittivity": 3.28}, "standard_errors_of_sampling": {"electron_barrier_ev": 0.118, "hole_barrier_ev": 0.105, "insulator_gap_ev": 0.083, "density_g_cm3": 0.063, "optical_permittivity": 0.053}, "standard_deviation_between_stacks_ev": 0.311, "with_the_glass_edges_from": {"r2scan": {"electron_barrier_ev": -0.969, "hole_barrier_ev": 2.949}, "hse06": {"electron_barrier_ev": -0.625, "hole_barrier_ev": 3.696}, "dielectric_dependent_pbe0_at_rest": {"electron_barrier_ev": -0.124, "hole_barrier_ev": 4.461}}, "tests_of_the_structures": {"stacks": {"calculated": 16, "passed": 16}, "cells_of_the_glass": {"calculated": 6, "passed": 6}}, "estimate_for_four_sheets": {"how": "No such stack was calculated. Four free sheets' edges are placed by the potentials at their outermost sheet's atoms, in the monolayer's line-up. They are from a 6×6 k-mesh, which can widen the gap by about 0.1 eV.", "electron_barrier_ev": 0.022, "hole_barrier_ev": 4.298, "channel_gap_ev": 1.59}, "definitions": "The barrier for holes is the channel's valence edge less the insulator's, and that for electrons is the insulator's conduction edge less the channel's. By our own rule, the glass's valence edge passes over one filled level for every 20 anions, which in oxides usually puts it 0.2 to 0.7 eV under the highest, and with nitrogen can put it further. Its conduction edge passes over up to as many empty levels that are spread over fewer than ten atoms.", "notes_on_the_results": {"caveats": ["The barriers rest on the dipoles of the film's faces, which the potential and the assumed amount of hydrogen set, and the standard errors leave that out. The potential feels no long-range field, and nothing keeps a film unpolarised. So a stack's barriers are for the film's middle, between faces whose own can differ by up to 1 eV in the stacks that count. An insulator that is grown on a sheet may meet it quite differently, and its screening of the sheet's gap isn't included."]}, "run_times": ["r²SCAN and HSE06 on the channel in our DFT code, 2 runs (3 to 12 atoms): 24 to 45 s each on 16 vCPUs (AMD EPYC, Intel Xeon).", "melt and quench of the film with PET-MAD, 16 runs (142 atoms): 1,594 to 2,829 s each on 4 vCPUs (AMD EPYC).", "relaxation of the sheet on the film with PET-MAD and D3, 16 runs (178 atoms): 374 to 733 s each on 4 vCPUs (AMD EPYC).", "r²SCAN+rVV10 relaxation of the stack in our DFT code, 16 runs (178 atoms): 95 to 278 s each on 16 vCPUs (AMD EPYC, Intel Xeon).", "melt, quench and vibrations of the glass with PET-MAD, on its energy's gradient, 6 runs (104 atoms): 2,953 to 4,704 s each on 4 vCPUs (AMD EPYC).", "r²SCAN relaxation of the glass in our DFT code, 6 runs (104 atoms): 159 to 666 s each on 16 vCPUs (AMD EPYC).", "levels of the glass in our DFT code, once with HSE06 and twice with dielectric-dependent PBE0, 6 runs (104 atoms): 278 to 628 s each on 16 vCPUs (AMD EPYC, Intel Xeon)."]}